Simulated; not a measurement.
{"material": "amorphous Si₀.₇Al₀.₃O₁.₈₅ on monolayer MoTe₂", "family": "amorphous insulators on monolayer channels", "design": {"channel": "MoTe2", "host": "Si", "guest": "Al", "share": 0.3, "nitrogen": 0}, "what": "one periodic stack of amorphous Si₀.₇Al₀.₃O₁.₈₅ and monolayer MoTe₂, with two interfaces", "formula": "Al16Mo12H8O104Si38Te24", "method": "A stack is periodic, with one perfect trigonal prismatic sheet of 12 formula units between the two faces of a film of the insulator. The film was melted and quenched alone by the learned potential PET-MAD, with every mass set to 25 u, and four hydrogens on each face, which extra anions balance (two H₂O in an oxide). Restraints kept it within 21 Å, the anions apart, and each hydrogen on an anion near its face. That potential, with D3's dispersion, laid the sheet on the film and set the stack's height. Then r²SCAN+rVV10 relaxed its atoms for up to about eight steps at Γ, and r²SCAN at one other k-point lined up the sheet and the film's middle by the potentials at their atoms. The insulator's edges are medians over 6 cells of the glass alone, which PET-MAD quenched and r²SCAN relaxed. They are from PBE0 with 1/ε∞ of exact exchange, in one snapshot of PET-MAD's zero-point and 300 K vibrations. The sheet is cut from the 2H crystal, as r²SCAN+rVV10 relaxes that. Its edges are the free sheet's in HSE06, each moved as spin–orbit coupling moves r²SCAN's. The code is our DFT code, but for the crystal, the spin–orbit shifts and the glass's ε∞, which are VASP's.", "check_against_measurements": {"summary": "This method failed its check, against 20 barriers for holes by photoemission on MoS₂ and WS₂ of one or more layers. A change of insulator was 1.31 eV off (root mean square), where 0.5 was allowed and predicting no change gives 1.28. The values were 1.0 eV off, and the worst, one each of TiO₂ and ZnO, 2.5 eV. Three changes of channel on silica were 0.95 eV off, against 0.57. Six conduction edges by internal photoemission were from 0.4 eV too low to 1.4 eV too high. These figures are from before hydrogen was tethered to the anions in the melt. The channel's gap, which the barrier for electrons subtracts, is unchecked, as are the density, the permittivity and the bonds.", "properties": {}}, "caveats": ["The barriers rest on the dipoles of the film's faces, which the potential and the assumed amount of hydrogen set, and the standard errors leave that out. The potential feels no long-range field, and nothing keeps a film unpolarised. So a stack's barriers are for the film's middle, between faces whose own can differ by 2 eV. An insulator that is grown on a sheet may meet it quite differently, and its screening of the sheet's gap isn't included.", "A stack has a gap if r²SCAN gives it over 0.3 eV at its one k-point. The others are averaged in, and the mean is unsound if they are the majority.", "By our own rule, a cell is partly crystallised if its cations' strongest Bragg peak is over half a perfect crystal's. Glassy ones have 0.15 to 0.4 of it, and some lie between.", "The hybrid's gaps of these glasses can miss those of real films by about 2 eV either way. Silica's is 9.9 eV against a measured 8.9 (Afanas'ev and Stesmans, 2000).", "The quick quench leaves defects in some films, such as molecules of water, or silicon with under four anions."], "against_photoemission": "This very pair wasn't compared. In the check's SiO₂ on multilayer MoTe₂, the insulator's conduction edge over the channel's valence edge is 0.28 eV below one group's measured value. This design may miss by another amount.", "this_stack": {"electron_barrier_ev": 4.09, "hole_barrier_ev": 3.473, "r2scan_gap_at_one_k_point_ev": 1.527}, "mean_of_all_stacks": {"electron_barrier_ev": 2.535, "hole_barrier_ev": 5.03, "percent_with_a_gap": 100.0}, "partly_crystallised": false, "strongest_bragg_peak_of_the_cations": 0.152, "closest_pair_across_without_hydrogen": {"atoms": "Te–O", "angstrom": 3.1}, "hydrogens_on_no_anion": 0, "oxygens_with_two_or_more_hydrogens": 2, "silicons_with_under_four_anions": 0, "quench_ps": 14.1, "structure_from_learned_potential": {"lattice_angstrom": [[12.271, 0.0, 0.0], [-6.135, 10.627, 0.0], [0.0, 0.0, 28.104]], "sites_fractional": [["Mo", 0.1558, 0.6442, 0.0692], ["Te", 0.8218, 0.31, 0.0052], ["Te", 0.8236, 0.3105, 0.1326], ["Mo", 0.3225, 0.9779, 0.0692], ["Te", 0.9885, 0.6433, 0.0056], ["Te", 0.9888, 0.6446, 0.133], ["Mo", 0.1564, 0.1449, 0.0682], ["Te", 0.8247, 0.812, 0.0035], ["Te", 0.8208, 0.8106, 0.1316], ["Mo", 0.322, 0.4777, 0.0671], ["Te", 0.9891, 0.1455, 0.0046], ["Te", 0.988, 0.144, 0.1311], ["Mo", 0.4903, 0.8123, 0.0677], ["Te", 0.1554, 0.4794, 0.0039], ["Te", 0.1575, 0.4778, 0.1322], ["Mo", 0.4893, 0.3108, 0.0684], ["Te", 0.1557, 0.9765, 0.0049], ["Te", 0.1551, 0.9789, 0.1327], ["Mo", 0.6582, 0.645, 0.0665], ["Te", 0.323, 0.3106, 0.004], ["Te", 0.3227, 0.3127, 0.1319], ["Mo", 0.8213, 0.9768, 0.0677], ["Te", 0.4892, 0.6453, 0.0033], ["Te", 0.4922, 0.6442, 0.1294], ["Mo", 0.6558, 0.1434, 0.069], ["Te", 0.321, 0.8103, 0.0052], ["Te", 0.3241, 0.811, 0.1326], ["Mo", 0.8224, 0.4771, 0.0692], ["Te", 0.489, 0.1429, 0.005], ["Te", 0.4899, 0.1453, 0.1327], ["Mo", 0.989, 0.8114, 0.0688], ["Te", 0.6562, 0.4757, 0.0042], ["Te", 0.6557, 0.4789, 0.1318], ["Mo", 0.9904, 0.3128, 0.0683], ["Te", 0.6555, 0.9785, 0.0039], ["Te", 0.6568, 0.9768, 0.1325], ["O", 0.8803, 0.6816, 0.4517], ["O", 0.22, 0.3965, 0.6428], ["O", 0.8272, 0.4552, 0.9026], ["Si", 0.926, 0.5153, 0.7806], ["O", 0.2276, 0.0193, 0.8816], ["Si", 0.7075, 0.8166, 0.3833], ["Al", 0.1038, 0.732, 0.357], ["Si", 0.2399, 0.9882, 0.4704], ["Si", 0.1346, 0.2707, 0.6101], ["Si", 0.2005, 0.2106, 0.4412], ["O", 0.9495, 0.3252, 0.8864], ["O", 0.9067, 0.7285, 0.6031], ["O", 0.4442, 0.5891, 0.6366], ["Al", 0.6198, 0.36, 0.2839], ["O", 0.7667, 0.8353, 0.6287], ["O", 0.1, 0.2896, 0.2325], ["O", 0.6245, 0.8868, 0.5175], ["O", 0.6574, 0.8627, 0.4274], ["O", 0.3039, 0.326, 0.4696], ["Si", 0.3538, 0.9414, 0.3743], ["Si", 0.2878, 0.7558, 0.5885], ["Si", 0.7907, 0.2707, 0.4013], ["O", 0.9658, 0.6121, 0.827], ["O", 0.3954, 0.8201, 0.547], ["O", 0.5267, 0.4003, 0.2483], ["Si", 0.7187, 0.8794, 0.4803], ["O", 0.0887, 0.0452, 0.3231], ["Al", 0.1424, 0.0782, 0.8558], ["O", 0.2532, 0.6077, 0.5963], ["Si", 0.8547, 0.6871, 0.7349], ["O", 0.5915, 0.278, 0.5058], ["O", 0.1843, 0.0785, 0.4569], ["O", 0.1228, 0.9775, 0.576], ["O", 0.0271, 0.8197, 0.3802], ["O", 0.3931, 0.7158, 0.8583], ["O", 0.2297, 0.8227, 0.7164], ["O", 0.1056, 0.1832, 0.888], ["Si", 0.8898, 0.2762, 0.8341], ["O", 0.404, 0.6278, 0.2304], ["Si", 0.4284, 0.3837, 0.29], ["O", 0.2873, 0.2595, 0.2887], ["O", 0.2571, 0.6045, 0.6898], ["O", 0.8874, 0.9804, 0.2289], ["O", 0.2467, 0.8506, 0.3378], ["O", 0.6966, 0.6807, 0.3983], ["O", 0.2702, 0.5914, 0.781], ["O", 0.1487, 0.5884, 0.8592], ["Al", 0.9146, 0.4455, 0.3127], ["O", 0.2019, 0.276, 0.5614], ["O", 0.0488, 0.5402, 0.7497], ["O", 0.0298, 0.9779, 0.8135], ["O", 0.0095, 0.2806, 0.6031], ["O", 0.4727, 0.8292, 0.7254], ["Si", 0.4554, 0.8693, 0.8587], ["O", 0.081, 0.6705, 0.4139], ["Si", 0.7414, 0.133, 0.7001], ["Si", 0.5082, 0.5152, 0.6067], ["Si", 0.899, 0.1994, 0.5645], ["O", 0.2014, 0.8191, 0.8248], ["O", 0.1102, 0.9104, 0.6575], ["O", 0.6762, 0.1629, 0.3675], ["Si", 0.9308, 0.1564, 0.4625], ["O", 0.8496, 0.1967, 0.4281], ["Al", 0.0655, 0.8218, 0.5953], ["Si", 0.7345, 0.6498, 0.4516], ["Al", 0.8675, 0.8773, 0.8097], ["O", 0.1143, 0.8503, 0.4753], ["O", 0.8064, 0.7442, 0.7777], ["O", 0.4673, 0.9301, 0.807], ["O", 0.2082, 0.4989, 0.2893], ["O", 0.7032, 0.2037, 0.6624], ["Al", 0.7515, 0.9643, 0.6212], ["Si", 0.5805, 0.1138, 0.3239], ["O", 0.3451, 0.0387, 0.5095], ["Si", 0.6217, 0.3524, 0.4572], ["O", 0.5517, 0.9773, 0.3036], ["O", 0.0053, 0.7807, 0.734], ["O", 0.6644, 0.9141, 0.7897], ["O", 0.2619, 0.2192, 0.38], ["O", 0.4226, 0.5087, 0.3029], ["O", 0.127, 0.3816, 0.7314], ["O", 0.3608, 0.8294, 0.6356], ["O", 0.5282, 0.1738, 0.5922], ["Si", 0.1417, 0.8825, 0.7122], ["O", 0.2062, 0.2032, 0.8117], ["O", 0.615, 0.2179, 0.2836], ["Si", 0.1727, 0.5292, 0.7372], ["Si", 0.0055, 0.2484, 0.7449], ["Al", 0.4359, 0.2428, 0.6126], ["O", 0.0061, 0.6185, 0.314], ["Al", 0.6601, 0.1546, 0.6039], ["O", 0.6137, 0.983, 0.5986], ["Si", 0.3578, 0.5908, 0.2851], ["O", 0.6546, 0.4996, 0.4612], ["O", 0.063, 0.1942, 0.4333], ["Al", 0.1245, 0.0884, 0.7645], ["O", 0.7785, 0.1324, 0.8371], ["O", 0.8555, 0.0063, 0.4745], ["O", 0.5027, 0.3436, 0.3309], ["O", 0.0268, 0.1326, 0.7385], ["O", 0.8634, 0.3745, 0.8049], ["Si", 0.2381, 0.8954, 0.8764], ["O", 0.5986, 0.9284, 0.8793], ["O", 0.7903, 0.2345, 0.568], ["O", 0.8889, 0.3779, 0.3662], ["O", 0.4389, 0.0893, 0.3484], ["O", 0.7872, 0.6753, 0.6857], ["Al", 0.9679, 0.8971, 0.3418], ["O", 0.8529, 0.0549, 0.5764], ["O", 0.3744, 0.9137, 0.892], ["Si", 0.5046, 0.8474, 0.3357], ["O", 0.3906, 0.7191, 0.3126], ["O", 0.6588, 0.603, 0.6047], ["O", 0.7366, 0.3432, 0.4324], ["O", 0.8495, 0.9105, 0.3678], ["O", 0.6131, 0.8115, 0.3411], ["Al", 0.3429, 0.3375, 0.5313], ["O", 0.9624, 0.234, 0.5109], ["Si", 0.0913, 0.3564, 0.2817], ["Si", 0.481, 0.153, 0.5332], ["O", 0.1074, 0.1412, 0.6384], ["O", 0.728, 0.7507, 0.4877], ["O", 0.4484, 0.4846, 0.5539], ["Si", 0.1008, 0.6881, 0.8523], ["O", 0.2582, 0.4545, 0.8539], ["O", 0.3069, 0.9802, 0.4201], ["Si", 0.7154, 0.9796, 0.8416], ["O", 0.0993, 0.2711, 0.3258], ["Si", 0.7833, 0.715, 0.629], ["Al", 0.3391, 0.7895, 0.6933], ["O", 0.8145, 0.9345, 0.8547], ["Si", 0.297, 0.5461, 0.6371], ["Si", 0.1733, 0.1926, 0.3294], ["O", 0.5488, 0.06, 0.5247], ["O", 0.195, 0.0161, 0.739], ["Al", 0.4186, 0.2234, 0.3747], ["Al", 0.8833, 0.6407, 0.2938], ["Si", 0.2724, 0.5877, 0.8386], ["O", 0.8335, 0.5472, 0.7514], ["O", 0.3107, 0.1234, 0.6414], ["Si", 0.0232, 0.7538, 0.4353], ["O", 0.4487, 0.8864, 0.3817], ["O", 0.6323, 0.0766, 0.7416], ["O", 0.401, 0.2361, 0.55], ["Si", 0.5564, 0.9357, 0.7619], ["O", 0.9023, 0.7842, 0.2946], ["O", 0.0127, 0.272, 0.8076], ["O", 0.4968, 0.2743, 0.4252], ["O", 0.1173, 0.7681, 0.9021], ["O", 0.7823, 0.4769, 0.2897], ["Al", 0.1555, 0.3009, 0.8403], ["O", 0.765, 0.0272, 0.6782], ["O", 0.4793, 0.3881, 0.6345], ["Si", 0.1672, 0.0514, 0.6259], ["Si", 0.5405, 0.9343, 0.5462], ["O", 0.16, 0.7594, 0.5807], ["O", 0.9695, 0.371, 0.2766], ["O", 0.8739, 0.2317, 0.7299], ["H", 0.166, 0.269, 0.2307], ["H", 0.941, 0.0604, 0.2438], ["H", 0.8874, 0.9177, 0.2497], ["H", 0.4071, 0.7029, 0.2186], ["H", 0.0652, 0.1778, 0.9183], ["H", 0.9248, 0.3813, 0.9014], ["H", 0.774, 0.4668, 0.9248], ["H", 0.844, 0.5135, 0.8768]]}, "structure_after_r2scan": {"lattice_angstrom": [[12.271, 0.0, 0.0], [-6.135, 10.627, 0.0], [0.0, 0.0, 28.104]], "sites_fractional": [["Mo", 0.1732, 0.6417, 0.0717], ["Te", 0.8386, 0.3067, 0.0082], ["Te", 0.8407, 0.3074, 0.1369], ["Mo", 0.3394, 0.9748, 0.0724], ["Te", 0.0052, 0.6404, 0.0084], ["Te", 0.0063, 0.6416, 0.136], ["Mo", 0.1741, 0.142, 0.0718], ["Te", 0.8417, 0.8091, 0.0067], ["Te", 0.8399, 0.8078, 0.1359], ["Mo", 0.3395, 0.4748, 0.0713], ["Te", 0.006, 0.1414, 0.0086], ["Te", 0.005, 0.1405, 0.135], ["Mo", 0.5075, 0.8091, 0.0716], ["Te", 0.173, 0.4756, 0.0071], ["Te", 0.1727, 0.4754, 0.1351], ["Mo", 0.5048, 0.3078, 0.0725], ["Te", 0.1735, 0.9747, 0.0082], ["Te", 0.1724, 0.9754, 0.1364], ["Mo", 0.6765, 0.6429, 0.0707], ["Te", 0.3398, 0.3082, 0.0076], ["Te", 0.3382, 0.3091, 0.1362], ["Mo", 0.838, 0.9727, 0.0716], ["Te", 0.5073, 0.6423, 0.0074], ["Te", 0.5105, 0.6416, 0.1342], ["Mo", 0.6734, 0.1412, 0.0726], ["Te", 0.3398, 0.8084, 0.008], ["Te", 0.34, 0.8077, 0.1356], ["Mo", 0.8398, 0.4729, 0.0724], ["Te", 0.5062, 0.1412, 0.0086], ["Te", 0.5063, 0.1419, 0.1365], ["Mo", 0.0062, 0.8087, 0.0719], ["Te", 0.6728, 0.4726, 0.0087], ["Te", 0.6741, 0.4758, 0.1356], ["Mo", 0.0064, 0.3092, 0.0716], ["Te", 0.6728, 0.9756, 0.0076], ["Te", 0.6733, 0.9741, 0.1363], ["O", 0.8805, 0.6828, 0.4503], ["O", 0.2171, 0.3989, 0.6419], ["O", 0.8354, 0.4575, 0.9036], ["Si", 0.9226, 0.5176, 0.7796], ["O", 0.2238, 0.023, 0.8808], ["Si", 0.7106, 0.8208, 0.3824], ["Al", 0.1027, 0.732, 0.355], ["Si", 0.2395, 0.9886, 0.4682], ["Si", 0.1336, 0.2728, 0.6091], ["Si", 0.2003, 0.2113, 0.4393], ["O", 0.9534, 0.3275, 0.8852], ["O", 0.9039, 0.7314, 0.6035], ["O", 0.4417, 0.5904, 0.6354], ["Al", 0.6177, 0.359, 0.2805], ["O", 0.7589, 0.8344, 0.6265], ["O", 0.1226, 0.3152, 0.2329], ["O", 0.6227, 0.8881, 0.5162], ["O", 0.6574, 0.8643, 0.4265], ["O", 0.3037, 0.3258, 0.4684], ["Si", 0.3533, 0.9425, 0.3721], ["Si", 0.2866, 0.7586, 0.5879], ["Si", 0.7901, 0.2733, 0.3999], ["O", 0.9613, 0.6151, 0.8256], ["O", 0.3941, 0.8222, 0.5462], ["O", 0.5221, 0.3956, 0.2451], ["Si", 0.7181, 0.8813, 0.4794], ["O", 0.0924, 0.0439, 0.3223], ["Al", 0.1398, 0.0844, 0.8561], ["O", 0.2521, 0.6103, 0.5953], ["Si", 0.8522, 0.6894, 0.735], ["O", 0.5892, 0.28, 0.5041], ["O", 0.1833, 0.0784, 0.4546], ["O", 0.1194, 0.9785, 0.5753], ["O", 0.0271, 0.8204, 0.3787], ["O", 0.39, 0.7206, 0.8565], ["O", 0.2286, 0.8262, 0.7158], ["O", 0.1029, 0.1895, 0.8877], ["Si", 0.8887, 0.2796, 0.8336], ["O", 0.366, 0.6144, 0.228], ["Si", 0.4259, 0.3834, 0.2869], ["O", 0.2843, 0.2599, 0.2874], ["O", 0.2548, 0.6068, 0.6885], ["O", 0.7904, 0.9125, 0.2395], ["O", 0.2458, 0.851, 0.3359], ["O", 0.6992, 0.6845, 0.397], ["O", 0.2675, 0.5967, 0.7793], ["O", 0.1448, 0.5928, 0.8568], ["Al", 0.9127, 0.4465, 0.3102], ["O", 0.2014, 0.2789, 0.5605], ["O", 0.0455, 0.5434, 0.7483], ["O", 0.027, 0.9813, 0.814], ["O", 0.0077, 0.2809, 0.6017], ["O", 0.4712, 0.8321, 0.7245], ["Si", 0.4519, 0.874, 0.8576], ["O", 0.0806, 0.6708, 0.4119], ["Si", 0.7394, 0.1366, 0.6987], ["Si", 0.5054, 0.5161, 0.6058], ["Si", 0.8979, 0.2003, 0.5628], ["O", 0.1965, 0.824, 0.8233], ["O", 0.1087, 0.9122, 0.6568], ["O", 0.6738, 0.1639, 0.3677], ["Si", 0.9305, 0.1584, 0.461], ["O", 0.8507, 0.2002, 0.4266], ["Al", 0.0629, 0.8237, 0.5957], ["Si", 0.7353, 0.6521, 0.4502], ["Al", 0.8658, 0.8775, 0.8117], ["O", 0.1149, 0.8506, 0.4735], ["O", 0.8063, 0.7461, 0.7787], ["O", 0.4647, 0.935, 0.8056], ["O", 0.2045, 0.4996, 0.2998], ["O", 0.7003, 0.2066, 0.6608], ["Al", 0.7488, 0.9664, 0.6197], ["Si", 0.5815, 0.1162, 0.3231], ["O", 0.3444, 0.0402, 0.5076], ["Si", 0.6217, 0.3548, 0.4554], ["O", 0.5558, 0.9807, 0.3027], ["O", 0.0032, 0.7809, 0.7331], ["O", 0.6618, 0.9185, 0.7891], ["O", 0.2617, 0.2217, 0.3788], ["O", 0.4227, 0.5108, 0.2974], ["O", 0.124, 0.3844, 0.7304], ["O", 0.3603, 0.8319, 0.635], ["O", 0.5269, 0.176, 0.5903], ["Si", 0.1392, 0.8848, 0.7121], ["O", 0.2023, 0.2068, 0.8112], ["O", 0.6173, 0.2195, 0.2825], ["Si", 0.1692, 0.532, 0.7361], ["Si", 0.0025, 0.251, 0.744], ["Al", 0.4336, 0.2431, 0.6108], ["O", 0.002, 0.6195, 0.3122], ["Al", 0.6588, 0.157, 0.6025], ["O", 0.6118, 0.9855, 0.5972], ["Si", 0.3495, 0.5888, 0.2848], ["O", 0.6541, 0.5019, 0.4598], ["O", 0.0626, 0.1948, 0.4321], ["Al", 0.1209, 0.0914, 0.7646], ["O", 0.7775, 0.1358, 0.8365], ["O", 0.8544, 0.0085, 0.4731], ["O", 0.5009, 0.3444, 0.3282], ["O", 0.0228, 0.1344, 0.7378], ["O", 0.8618, 0.3779, 0.8046], ["Si", 0.2334, 0.8987, 0.8754], ["O", 0.5948, 0.933, 0.8784], ["O", 0.789, 0.2351, 0.5666], ["O", 0.8847, 0.3797, 0.364], ["O", 0.4384, 0.0902, 0.3464], ["O", 0.7839, 0.6819, 0.6861], ["Al", 0.9681, 0.8984, 0.3404], ["O", 0.8504, 0.0555, 0.5746], ["O", 0.3695, 0.9169, 0.8905], ["Si", 0.507, 0.85, 0.3342], ["O", 0.396, 0.7224, 0.3106], ["O", 0.6562, 0.6008, 0.6052], ["O", 0.7381, 0.3459, 0.4322], ["O", 0.8527, 0.916, 0.3673], ["O", 0.6169, 0.8157, 0.34], ["Al", 0.3418, 0.3392, 0.5301], ["O", 0.9619, 0.2358, 0.5095], ["Si", 0.0928, 0.3601, 0.2835], ["Si", 0.4795, 0.1548, 0.5314], ["O", 0.1075, 0.1441, 0.6376], ["O", 0.7282, 0.7528, 0.4865], ["O", 0.4476, 0.4867, 0.5526], ["Si", 0.0967, 0.6924, 0.8506], ["O", 0.256, 0.4598, 0.8523], ["O", 0.3072, 0.9821, 0.4181], ["Si", 0.7124, 0.9826, 0.8413], ["O", 0.0914, 0.2632, 0.3249], ["Si", 0.7795, 0.7165, 0.6291], ["Al", 0.3374, 0.7922, 0.6928], ["O", 0.8095, 0.9352, 0.855], ["Si", 0.2945, 0.5485, 0.6365], ["Si", 0.1716, 0.1916, 0.3282], ["O", 0.548, 0.0618, 0.5229], ["O", 0.1901, 0.018, 0.7386], ["Al", 0.4183, 0.2257, 0.3723], ["Al", 0.8779, 0.6401, 0.2927], ["Si", 0.2695, 0.5925, 0.837], ["O", 0.8294, 0.5482, 0.75], ["O", 0.3095, 0.1231, 0.6398], ["Si", 0.0232, 0.7537, 0.4335], ["O", 0.4483, 0.8875, 0.3799], ["O", 0.6303, 0.0797, 0.74], ["O", 0.3986, 0.2368, 0.5484], ["Si", 0.5543, 0.9395, 0.7612], ["O", 0.8959, 0.7829, 0.2948], ["O", 0.0105, 0.2753, 0.8061], ["O", 0.4995, 0.2781, 0.422], ["O", 0.1123, 0.7711, 0.9006], ["O", 0.7799, 0.477, 0.2872], ["Al", 0.1532, 0.3058, 0.8399], ["O", 0.7635, 0.0317, 0.676], ["O", 0.4728, 0.3873, 0.6331], ["Si", 0.1654, 0.0526, 0.6251], ["Si", 0.5391, 0.9364, 0.5449], ["O", 0.1593, 0.7634, 0.5802], ["O", 0.9702, 0.3723, 0.2754], ["O", 0.8717, 0.2354, 0.7282], ["H", 0.1674, 0.2698, 0.2355], ["H", 0.7785, 0.9642, 0.2624], ["H", 0.8149, 0.8626, 0.2587], ["H", 0.3666, 0.6891, 0.2169], ["H", 0.0627, 0.1835, 0.9182], ["H", 0.9267, 0.3798, 0.902], ["H", 0.7906, 0.476, 0.9275], ["H", 0.8471, 0.5118, 0.8768]]}, "definitions": "The barrier for holes is the channel's valence edge less the insulator's, and that for electrons is the insulator's conduction edge less the channel's. By our own rule, the glass's valence edge passes over one filled level for every 20 anions, which in oxides usually puts it 0.2 to 0.7 eV under the highest, and with nitrogen can put it further. Its conduction edge passes over up to as many empty levels that are spread over fewer than ten atoms.", "run_times": ["r²SCAN and HSE06 on the channel in our DFT code, 2 runs (3 to 12 atoms): 17 to 235 s each on 16 vCPUs (AMD EPYC, Intel Xeon).", "melt, quench and vibrations of the glass with PET-MAD, 6 runs (114 atoms): 998 to 3,211 s each on 4 vCPUs (AMD EPYC, Intel Xeon).", "r²SCAN relaxation of the glass in our DFT code, 6 runs (114 atoms): 89 to 119 s each on 16 vCPUs (AMD EPYC).", "levels of the glass in our DFT code, once with HSE06 and twice with dielectric-dependent PBE0, 6 runs (114 atoms): 182 to 553 s each on 16 vCPUs (AMD EPYC).", "melt and quench of the film with PET-MAD, 16 runs (166 atoms): 1,006 to 2,527 s each on 4 vCPUs (AMD EPYC, Intel Xeon).", "relaxation of the sheet on the film with PET-MAD and D3, 16 runs (202 atoms): 273 to 831 s each on 4 vCPUs (AMD EPYC, Intel Xeon).", "r²SCAN+rVV10 relaxation of the stack in our DFT code, 16 runs (202 atoms): 99 to 163 s each on 16 vCPUs (AMD EPYC, Intel Xeon)."]}